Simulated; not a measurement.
{"material": "amorphous Sc₀.₇Nb₀.₃O₁.₈ on GaN", "family": "amorphous insulators on GaN and silicon carbide", "design": {"channel": "GaN", "host": "Sc", "guest": "Nb", "share": 0.3, "nitrogen": 0}, "what": "one cell of amorphous Sc₀.₇Nb₀.₃O₁.₈", "formula": "Nb11Sc25O65", "method": "Quenched from the melt with the learned potential PET-MAD, which also gave the vibrations, and relaxed with its cell in r²SCAN (our DFT code). The gap with vibrations is from one snapshot, so its difference from the gap at rest is noisy. A gap is at Γ. It passes over one filled level for every 20 anions, and up to as many empty ones that are spread over fewer than ten atoms. Our DFT code is version 0.2.0, and VASP is version 6.6.1, in our patched build r10. PET-MAD gives forces in two ways, as the gradient of its energy and by a quicker direct prediction, which needn't agree with it. This cell was quenched with the gradient, and the glasses in the method's own check against measurements with the direct forces. The optical permittivity is from r²SCAN in VASP.", "check_against_measurements": {"summary": "Barriers for holes were compared with 18 photoemission values from three groups, mostly of simple oxides on GaN. A change of insulator within one group's values was 0.63 eV off, against 1.03 eV for predicting no change, but among the metal oxides alone it was hardly better than predicting no change. Barriers for electrons failed the same check (1.6 eV off, no better than no change), and oxynitrides, the interface's own dipole and the other properties are unchecked.", "properties": {"barrier for holes": {"bar": "missed, with an error in a change of 0.63 eV, where 0.5 was allowed and predicting no change gives 1.03", "least_change_taken_as_resolved": "0.65 eV"}}, "failed": {"barrier for electrons": "an error in a change of 1.63 eV, against a bar of 0.50 and 1.60 for predicting no change"}}, "known_limit": "Against 12 measured cases on GaN and SiC, ten of this method's conduction edges were within about 0.8 eV, as often high as low. MgO's was about 3 eV too low, and that of an oxide of Al and Ti 1.5 eV too high. So a change in the barrier for electrons between insulators was no better than predicting none.", "caveats": ["By our own rule, a cell is partly crystallised if its cations' strongest Bragg peak is over half a perfect crystal's. Glassy ones have 0.15 to 0.4 of it, and some lie between.", "The hybrid's gaps of these glasses can miss those of real films by about 2 eV either way. Silica's is 9.9 eV against a measured 8.9 (Afanas'ev and Stesmans, 2000), and MgO's barriers on GaN are 2.3 eV for holes and 0.1 for electrons, against a measured 1.2 and 2.8 (Supardan and colleagues, 2019)."], "quench_ps": 13.8, "partly_crystallised": false, "density_g_cm3": 3.993, "optical_permittivity_zz": 4.36, "gap_ev": {"r2scan": 3.833, "hse06": 4.929, "dielectric_dependent_pbe0": 5.505, "dielectric_dependent_pbe0_with_vibrations": 5.409}, "cations": {"Nb": {"anions_around": 5.545, "median_bond_angstrom": 1.948}, "Sc": {"anions_around": 5.76, "median_bond_angstrom": 2.095}}, "largest_force_left_ev_angstrom": 0.026, "structure_from_learned_potential": {"lattice_angstrom": [[10.982, 0.0, 0.0], [0.0, 10.982, 0.0], [0.0, 0.0, 10.982]], "sites_fractional": [["O", 0.0351, 0.0997, 0.9822], ["O", 0.6958, 0.2711, 0.6255], ["O", 0.8987, 0.2374, 0.7397], ["O", 0.6837, 0.7492, 0.2457], ["Sc", 0.516, 0.2765, 0.6174], ["O", 0.5777, 0.029, 0.8073], ["O", 0.8847, 0.7264, 0.4564], ["O", 0.9749, 0.0915, 0.4839], ["O", 0.3493, 0.4325, 0.2458], ["Nb", 0.3512, 0.3494, 0.8785], ["Nb", 0.9095, 0.8478, 0.8038], ["O", 0.1667, 0.1691, 0.1918], ["O", 0.2792, 0.751, 0.4256], ["Nb", 0.4293, 0.0525, 0.3865], ["O", 0.0033, 0.3865, 0.9431], ["O", 0.0852, 0.8472, 0.8843], ["Nb", 0.9843, 0.438, 0.1852], ["O", 0.8891, 0.3811, 0.5393], ["O", 0.7363, 0.0548, 0.0913], ["O", 0.3984, 0.6748, 0.1496], ["Sc", 0.0567, 0.2394, 0.8281], ["Sc", 0.0149, 0.4825, 0.6235], ["O", 0.3989, 0.6089, 0.6617], ["Sc", 0.2571, 0.5612, 0.1217], ["O", 0.1455, 0.1137, 0.7145], ["Sc", 0.548, 0.6243, 0.2535], ["Sc", 0.2287, 0.2231, 0.6041], ["Sc", 0.6943, 0.7317, 0.4568], ["O", 0.0938, 0.5959, 0.4989], ["O", 0.916, 0.8505, 0.1052], ["Sc", 0.284, 0.8328, 0.2601], ["O", 0.7171, 0.9031, 0.4707], ["O", 0.5323, 0.3613, 0.4652], ["Sc", 0.6411, 0.9402, 0.6439], ["Nb", 0.0377, 0.6959, 0.3802], ["O", 0.2973, 0.0067, 0.8845], ["Nb", 0.9799, 0.5468, 0.8989], ["Sc", 0.7524, 0.1682, 0.2512], ["Sc", 0.2675, 0.6632, 0.7884], ["Sc", 0.7567, 0.7034, 0.0725], ["O", 0.6502, 0.4686, 0.2924], ["Sc", 0.462, 0.9307, 0.9076], ["O", 0.5893, 0.0754, 0.3148], ["O", 0.0556, 0.377, 0.3282], ["Sc", 0.8974, 0.9132, 0.5224], ["Sc", 0.1795, 0.9409, 0.7558], ["Sc", 0.0844, 0.7852, 0.0582], ["Sc", 0.5903, 0.9283, 0.1743], ["O", 0.1532, 0.6942, 0.2231], ["O", 0.1885, 0.9207, 0.1223], ["O", 0.9487, 0.5836, 0.2732], ["O", 0.8477, 0.9753, 0.892], ["O", 0.379, 0.2041, 0.2967], ["O", 0.5109, 0.6751, 0.4246], ["O", 0.6964, 0.5636, 0.5669], ["O", 0.0138, 0.8948, 0.6698], ["O", 0.2654, 0.9975, 0.3586], ["O", 0.1193, 0.6152, 0.0017], ["O", 0.7205, 0.3031, 0.9386], ["O", 0.4054, 0.1492, 0.5359], ["Sc", 0.6111, 0.1534, 0.9764], ["Nb", 0.5753, 0.5893, 0.6905], ["O", 0.3468, 0.5175, 0.9332], ["O", 0.4736, 0.2754, 0.9529], ["Sc", 0.0892, 0.0575, 0.3417], ["O", 0.79, 0.0525, 0.6219], ["O", 0.3733, 0.7633, 0.8947], ["O", 0.2237, 0.257, 0.9347], ["O", 0.4522, 0.895, 0.2794], ["O", 0.4906, 0.032, 0.0549], ["O", 0.6025, 0.812, 0.0211], ["O", 0.6192, 0.2639, 0.1576], ["O", 0.8839, 0.7087, 0.9126], ["O", 0.8587, 0.3222, 0.1813], ["O", 0.1499, 0.4095, 0.1327], ["O", 0.7707, 0.2307, 0.4139], ["O", 0.5728, 0.7646, 0.6301], ["O", 0.3571, 0.3118, 0.7125], ["O", 0.5685, 0.4215, 0.74], ["Nb", 0.862, 0.1965, 0.5672], ["Sc", 0.2176, 0.0783, 0.0284], ["O", 0.8641, 0.5363, 0.0611], ["O", 0.9289, 0.0771, 0.2259], ["O", 0.6204, 0.6378, 0.8408], ["O", 0.8772, 0.5024, 0.7636], ["Sc", 0.7592, 0.3595, 0.7743], ["O", 0.622, 0.5697, 0.0794], ["Sc", 0.7158, 0.4081, 0.4621], ["Nb", 0.9066, 0.0164, 0.0656], ["Sc", 0.5053, 0.3364, 0.2874], ["Nb", 0.3985, 0.7659, 0.541], ["O", 0.7908, 0.8222, 0.6876], ["O", 0.2778, 0.8089, 0.6714], ["O", 0.4605, 0.9277, 0.5253], ["O", 0.1805, 0.222, 0.4282], ["Nb", 0.2179, 0.3032, 0.2783], ["O", 0.0949, 0.5896, 0.7689], ["O", 0.1185, 0.3489, 0.6836], ["Sc", 0.7152, 0.4092, 0.0919], ["Sc", 0.4946, 0.6612, 0.9797], ["O", 0.0472, 0.8755, 0.384]]}, "structure_after_r2scan": {"lattice_angstrom": [[10.994, -0.125, 0.536], [-0.125, 11.089, 0.143], [0.536, 0.143, 10.897]], "sites_fractional": [["O", 0.025, 0.116, 0.9855], ["O", 0.6998, 0.2646, 0.6393], ["O", 0.8985, 0.2321, 0.7447], ["O", 0.6664, 0.7444, 0.2503], ["Sc", 0.5207, 0.2154, 0.6391], ["O", 0.5386, 0.0415, 0.7302], ["O", 0.8732, 0.7103, 0.4536], ["O", 0.9897, 0.0918, 0.4763], ["O", 0.3792, 0.4436, 0.2513], ["Nb", 0.3686, 0.3575, 0.8757], ["Nb", 0.9005, 0.8492, 0.8002], ["O", 0.192, 0.1728, 0.192], ["O", 0.2812, 0.7528, 0.4309], ["Nb", 0.4161, 0.0492, 0.3826], ["O", 0.0214, 0.4016, 0.975], ["O", 0.0689, 0.874, 0.8904], ["Nb", 0.9922, 0.4129, 0.1752], ["O", 0.8937, 0.3797, 0.551], ["O", 0.7334, 0.0594, 0.0957], ["O", 0.408, 0.6809, 0.144], ["Sc", 0.0538, 0.2479, 0.8318], ["Sc", 0.0236, 0.4793, 0.6261], ["O", 0.388, 0.6053, 0.6707], ["Sc", 0.2642, 0.5839, 0.1063], ["O", 0.136, 0.1238, 0.7157], ["Sc", 0.5252, 0.6049, 0.2545], ["Sc", 0.2383, 0.2377, 0.6049], ["Sc", 0.6852, 0.7219, 0.4403], ["O", 0.0919, 0.5952, 0.4891], ["O", 0.9064, 0.8447, 0.1072], ["Sc", 0.2538, 0.849, 0.2777], ["O", 0.733, 0.8945, 0.4544], ["O", 0.5475, 0.3234, 0.4858], ["Sc", 0.6372, 0.9275, 0.6161], ["Nb", 0.0245, 0.6792, 0.3716], ["O", 0.2846, 0.0151, 0.88], ["Nb", 0.9872, 0.5544, 0.9033], ["Sc", 0.753, 0.1569, 0.2634], ["Sc", 0.2683, 0.6703, 0.8117], ["Sc", 0.7635, 0.7032, 0.0858], ["O", 0.6523, 0.4653, 0.3], ["Sc", 0.4477, 0.9536, 0.8779], ["O", 0.5856, 0.0623, 0.3124], ["O", 0.0449, 0.3122, 0.297], ["Sc", 0.9027, 0.907, 0.5169], ["Sc", 0.1735, 0.9519, 0.7485], ["Sc", 0.0842, 0.8016, 0.0591], ["Sc", 0.5837, 0.9214, 0.1612], ["O", 0.1507, 0.7039, 0.2142], ["O", 0.1592, 0.9447, 0.1365], ["O", 0.9625, 0.5472, 0.2799], ["O", 0.8426, 0.9768, 0.8925], ["O", 0.3831, 0.2042, 0.2954], ["O", 0.5008, 0.6549, 0.4298], ["O", 0.6873, 0.549, 0.5626], ["O", 0.0158, 0.8909, 0.6633], ["O", 0.2439, 0.0093, 0.3742], ["O", 0.1385, 0.6421, 0.9832], ["O", 0.7146, 0.3168, 0.9487], ["O", 0.3886, 0.1325, 0.536], ["Sc", 0.6025, 0.1816, 0.0232], ["Nb", 0.5614, 0.5744, 0.6883], ["O", 0.3521, 0.5241, 0.9279], ["O", 0.4564, 0.2756, 0.9784], ["Sc", 0.0787, 0.0521, 0.3089], ["O", 0.7909, 0.0458, 0.6148], ["O", 0.3915, 0.7762, 0.8973], ["O", 0.2229, 0.2713, 0.9262], ["O", 0.4238, 0.9114, 0.2575], ["O", 0.5056, 0.0241, 0.0284], ["O", 0.6363, 0.81, 0.0167], ["O", 0.6212, 0.2646, 0.1786], ["O", 0.8871, 0.7053, 0.9066], ["O", 0.8534, 0.3122, 0.1744], ["O", 0.1763, 0.4298, 0.147], ["O", 0.7878, 0.2238, 0.4199], ["O", 0.5714, 0.7539, 0.6161], ["O", 0.3652, 0.2856, 0.7177], ["O", 0.5454, 0.4121, 0.7597], ["Nb", 0.8717, 0.1909, 0.5708], ["Sc", 0.2055, 0.1006, 0.0232], ["O", 0.8715, 0.543, 0.0729], ["O", 0.9165, 0.0641, 0.2235], ["O", 0.6235, 0.6299, 0.8228], ["O", 0.8924, 0.4883, 0.7834], ["Sc", 0.76, 0.3575, 0.7751], ["O", 0.6251, 0.571, 0.0801], ["Sc", 0.721, 0.3923, 0.4703], ["Nb", 0.8979, 0.011, 0.0587], ["Sc", 0.509, 0.3362, 0.3156], ["Nb", 0.394, 0.7576, 0.5418], ["O", 0.7863, 0.8282, 0.6897], ["O", 0.2811, 0.8126, 0.6847], ["O", 0.4641, 0.9145, 0.5035], ["O", 0.2156, 0.3226, 0.4422], ["Nb", 0.2371, 0.3167, 0.2757], ["O", 0.1002, 0.5971, 0.763], ["O", 0.1267, 0.3592, 0.6939], ["Sc", 0.7203, 0.4191, 0.1069], ["Sc", 0.519, 0.6805, 0.9759], ["O", 0.0469, 0.862, 0.3714]]}, "run_times": ["r²SCAN and HSE06 on the channel's crystal in our DFT code (4 atoms): 11 s on 16 vCPUs (Intel Xeon).", "melt and quench of the insulator on the channel with PET-MAD, 10 runs (289 atoms): 1,295 to 3,880 s each on 16 vCPUs (AMD EPYC).", "r²SCAN relaxation of the stack in our DFT code, 10 runs (379 atoms): 426 to 874 s each on 16 vCPUs (AMD EPYC, Intel Xeon).", "melt, quench and vibrations of the glass with PET-MAD, on its energy's gradient, 6 runs (101 atoms): 2,980 to 3,266 s each on 4 vCPUs (AMD EPYC).", "r²SCAN relaxation of the glass in our DFT code, 6 runs (101 atoms): 115 to 374 s each on 16 vCPUs (AMD EPYC, Intel Xeon).", "levels of the glass in our DFT code, once with HSE06 and twice with dielectric-dependent PBE0, 6 runs (101 atoms): 223 to 520 s each on 16 vCPUs (AMD EPYC, Intel Xeon)."]}